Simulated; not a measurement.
{"formula": "Ti2O(PO4)2", "space_group": "C2/m", "property": "refractive index and optical absorption", "method": {"name": "r²SCAN by independent particles, moved to HSE06's gap, without excitons, local fields, phonons or spin–orbit coupling", "program": "dft", "known_error": "In our tests on 54 crystals with direct gaps over 1.2 eV, it missed the refractive index measured below the gap by 3% on average, while Abbe numbers were about a quarter too high, and absorption near the edge was often only half the measured."}, "notes": ["The onsets share the error of HSE06's gap. In our tests on 35 oxides of early transition metals to which it gave over 4 eV, HSE06's gap was always wider than the measured one, mostly an edge of absorption, by 1.0 eV on average.", "Coordinates of k are in the reciprocal axes of the conventional cell.", "The remaining notes are on the crystal's structure and ground state.", "In a wide-gap oxide of Ti, V, Nb, Ta, Mo or W, the gap in r²SCAN is typically 0 to 15% below the measured edge of absorption, by our tests."], "structure": {"cell": {"a": 13.133, "b": 6.316, "c": 9.647, "beta": 131.81}, "sites": [["Ti", "4i", 0.0533, 0, 0.4053], ["Ti", "4i", 0.3163, 0, 0.8604], ["P", "4i", 0.1685, 0, 0.0391], ["P", "4i", 0.4074, 0, 0.6577], ["O", "4i", 0.0249, 0, 0.8448], ["O", "4i", 0.1143, 0, 0.659], ["O", "4i", 0.2616, 0, 0.5887], ["O", "4i", 0.2765, 0, 0.0219], ["O", "4i", 0.4851, 0, 0.8687], ["O", "8j", 0.0665, 0.3049, 0.4051], ["O", "8j", 0.1841, 0.1972, 0.1444]], "relaxed_in": "r²SCAN", "starting_structure": "a guess, made by putting other elements into another crystal's structure, and relaxing or resizing it with learned potentials"}, "values": {"refractive_index_at_long_wavelengths": 1.97, "electronic_permittivity": 3.87, "refractive_index_at_589_nm": 2.03, "refractive_index_at_589_nm_by_polarisation": {"at 52° from c": 1.99, "at 10° from a": 2.03, "along b": 2.06}, "birefringence_at_long_wavelengths": 0.057, "birefringence_at_589_nm": 0.07, "abbe_number": 22, "onset_of_direct_absorption_at_1_per_μm_eV": 4.49, "onset_above_band_gap_eV": 0.21, "onset_of_direct_absorption_at_10_per_μm_eV": 4.68, "direct_absorption_at_589_nm_per_μm": 0, "efficiency_of_an_ideal_solar_cell_0.5_μm_thick_by_direct_absorption_percent": 0.0}, "ground_state": {"method": "r²SCAN", "program": "dft", "energy_above_hull_meV_per_atom": 0, "magnetic_order": "none"}, "notes_on_the_results": {"notes": ["Every transition is moved up by 1.29 eV, which makes the least direct gap 4.40 eV, as in HSE06. The band gap in HSE06 is 4.28 eV, and without phonons nothing is absorbed between the two.", "The transition across r²SCAN's least direct gap, at the zone-boundary point k = (1, 0, 0), is forbidden or nearly so: its Kane energy 2|p|²/m is under 0.01 eV. The first transition at that point whose mean Kane energy is 1 eV or more lies 0.95 eV higher.", "Some polarisation reaches 1 per μm at 4.44 eV, and at 4.57 eV all of them do, a spread of 0.13 eV. The first polarisation lies at 18° from c and the last along b, 90° apart.", "Up to 11 eV, the mean ε₂, smoothed, has peaks of 5.3 at 5.3 eV and 3.3 at 8.8 eV."]}, "run_times": {"this_property": ["HSE06 single point with band energies (26 atoms, 18 k-points, bands at 6 k-points): 36 s on 16 vCPUs (AMD EPYC).", "r²SCAN single point with independent-particle optics, 2 runs (26 atoms, 60 k-points): 33 s (1 k-point for the optics, 59 empty bands) and 9.4 min (89 empty bands) on 4 vCPUs (AMD EPYC).", "Together these used 50 vCPU-minutes."]}}